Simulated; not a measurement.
{"formula": "V3MoFe2", "space_group": "P4/mmm", "property": "relaxed structure and formation energy", "method": {"name": "r²SCAN", "program": "dft", "known_error": "On magnetic metals in our tests, it missed measured formation enthalpies by 0.08 eV per atom and volumes by 2% on average. Its competing phases and elements may have used any of our builds. Put on one zero, their energies agreed within 0.13 meV per atom in nine of ten, but about one magnetic run in fifty ended in another state."}, "notes": ["A learned potential took the relaxation's first steps, and DFT finished it. No distortion of lower symmetry was looked for, except any that an order of spins or orbitals brings, so the crystal may be unstable against one.", "The hull is built from a list of measured and predicted phases of these elements, in the same method. Most of those were relaxed by a learned potential and then loosely by DFT, which in a few left the potential's cell as it was.", "In our tests the cohesive energies of 22 transition metals missed by 0.4 eV per atom on average, and a compound carries its elements' errors in proportion.", "The states at the Fermi level are averaged over about 0.1 eV.", "A label such as V1 counts that element's sites, in the structure's order.", "The formation energy is relative to bcc V, bcc Mo and ferromagnetic bcc Fe.", "Our list of phases has no other structure of this formula, so none was compared.", "r²SCAN puts the magnetic metals Cr, Fe and Co too low in energy beside many of their compounds, so one that has been made can seem unstable, most of all where that element is among its competing phases. In our tests, the formation energies of CoSb, Co₂P, Zr₂Co, HfCo₂, FeGe, FeSi and Cr₃Si lay about 0.1 to 0.2 eV per atom above measured ones, but those of Pt's alloys with Cr or Fe (CrPt₃, FePt, FePt₃ and Fe₃Pt) lay about as far below.", "r²SCAN can give a metal moments that are too large, or that the real one lacks, and can choose the wrong order."], "structure": {"cell": {"a": 3.003, "c": 8.833}, "sites": [["V", "1a", 0, 0, 0], ["V", "2g", 0, 0, 0.329], ["Mo", "1d", 0.5, 0.5, 0.5], ["Fe", "2h", 0.5, 0.5, 0.163]], "relaxed_in": "r²SCAN", "before_relaxation": {"source": "a calculated one from the Alexandria database", "space_group": "P4/mmm", "cell": {"a": 2.976, "c": 8.721}, "sites": [["V", "1a", 0, 0, 0], ["V", "2g", 0, 0, 0.3252], ["Mo", "1d", 0.5, 0.5, 0.5], ["Fe", "2h", 0.5, 0.5, 0.1587]]}}, "values": {"formation_energy_eV_per_atom": -0.062, "energy_above_hull_meV_per_atom": 57, "cohesive_energy_eV_per_atom": 4.89, "band_gap_eV": 0.0, "states_at_fermi_level_per_eV_per_atom": 0.73, "unenhanced_sommerfeld_coefficient_mJ_per_K2_per_mol_of_atoms": 1.73, "density_g_per_cm3": 7.51, "volume_Å3_per_atom": 13.28, "magnetic_order": "ferrimagnetic", "kind_of_order_is_decided_in_this_method": true, "net_moment_μB_per_formula_unit": 1.55, "dimensions_of_bonding": 3, "is_polar": false, "nearest_neighbours_Å": {"V–Fe": 2.57, "V–Mo": 2.61}, "neighbours": {"V1": "8 Fe at 2.57 Å and 6 V (2 at 2.91 and 4 at 3.00 Å)", "V2": "4 Fe at 2.58 Å, 4 Mo at 2.61 Å and 6 V (1 at 2.91, 4 at 3.00 and 1 at 3.02 Å)", "Mo": "8 V at 2.61 Å, 2 Fe at 2.98 Å and 4 Mo at 3.00 Å", "Fe": "8 V (4 at 2.57 and 4 at 2.58 Å), 5 Fe (1 at 2.88 and 4 at 3.00 Å) and 1 Mo at 2.98 Å"}, "lowest_mixture_of_other_formulas": [{"formula": "VFe2", "space_group": "I4/mmm", "share_of_atoms": 0.45, "formation_energy_eV_per_atom": -0.127, "structure_is_by_analogy": true}, {"formula": "V3Mo2", "space_group": "R-3m", "share_of_atoms": 0.417, "formation_energy_eV_per_atom": -0.121, "structure_is_by_analogy": true}, {"formula": "V3Fe", "space_group": "P4/mmm", "share_of_atoms": 0.133, "formation_energy_eV_per_atom": -0.085, "structure_is_by_analogy": true}], "energy_above_that_mixture_meV_per_atom": 57}, "run_times": {"relaxation_and_ground_state": ["The learned potential PET-OMat, first guess at the structure, which DFT may not use (6 atoms): 10 s on 4 vCPUs (Intel Xeon).", "r²SCAN single point (6 atoms, 128 k-points, spin-polarised): 16 s on 4 vCPUs (AMD EPYC).", "r²SCAN relaxation, 2 runs (6 atoms, spin-polarised): 10 s (486 k-points, 7 steps) and 13 s (1,024 k-points, 6 steps) on 16 vCPUs.", "r²SCAN single point, 30 runs: from 5 s (6 atoms, 384 k-points, light settings) to 69 s (12 atoms, 200 k-points, spin-polarised, light settings) on 4 vCPUs, summing to 14 min.", "r²SCAN single point, 4 runs (12 atoms, spin-polarised, light settings): from 8 s (200 k-points) to 13 s (192 k-points) on 16 vCPUs, summing to 44 s.", "r²SCAN single point with band energies (6 atoms, 1,024 k-points, bands at 247 k-points, spin-polarised): 13 s on 16 vCPUs (AMD EPYC).", "Together these used 78 vCPU-minutes."]}}